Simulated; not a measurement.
{"formula": "CuAu5", "space_group": "P4/mmm", "property": "orbital make-up of the electronic states", "method": {"name": "r²SCAN, with Löwdin's projections of the states", "program": "our DFT code", "known_error": "In our tests on 61 crystals, our DFT code and VASP agreed within 0.05 eV on a centre and 1 point on a share nine times in ten, but another choice of orbitals often changes a share by 10 to 60% of itself, and typically moves a centre by 0.1 eV, or by 0.3 for an early metal's d and 0.7 for a metal's p."}, "notes": ["Our DFT code projects the states on free atoms' orbitals, made orthogonal by Löwdin's method, and our own script averages over energy, so counts and shares are approximate.", "A shell's centre is the mean energy of the middle 80% of its filled states, over all its element's atoms, and its marks are the means around their 10% and 90% points. Its count includes its share of the bonds, so a formally empty shell has one too.", "Energies are from the Fermi level, and states are counted down to −12 eV. A shell may have gaps between its marks, so its centre is a mean and needn't be a level. Weight in a distant band can pull a mark far out, and the centre too.", "Densities of states are of both spins, and are converged to about 5%, except beside narrow peaks and in dips. Those at the Fermi level are averaged over about 0.1 eV, so beside a steep edge they take in its tail.", "These states are calculated without spin–orbit coupling, which would split Au 5d."], "caution": "Some of these results are doubtful; see the notes after them.", "structure": {"cell": {"a": 2.918, "c": 11.657}, "sites": [["Cu", "1a", 0, 0, 0], ["Au", "1d", 0.5, 0.5, 0.5], ["Au", "2g", 0, 0, 0.3235], ["Au", "2h", 0.5, 0.5, 0.1451]], "relaxed_in": "r²SCAN", "starting_structure": "a calculated one from the Alexandria database"}, "values": {"filled_shells": {"Cu 3d": {"electrons_per_atom": 9.8, "centre_eV": -2.53, "lower_mark_eV": -4.6, "upper_mark_eV": -1.7}, "Au 5d": {"electrons_per_atom": 9.8, "centre_eV": -4.38, "lower_mark_eV": -6.4, "upper_mark_eV": -2.3}}, "states_at_the_fermi_level_per_eV_per_atom": 0.28, "mean_states_per_eV_per_atom_in_ranges_from_the_fermi_level": {"−1.5 to 0 eV": 0.29, "−0.3 to 0 eV": 0.28, "0 to 0.3 eV": 0.27, "0 to 1.5 eV": 0.27}, "shares_at_the_fermi_level_percent": {"Au 5d": 26, "Cu 3d": 7, "the rest": 67}, "states_at_the_fermi_level_per_eV_per_atom_of_its_element": {"Cu 3d": 0.11, "Au 5d": 0.087}}, "ground_state": {"method": "r²SCAN", "program": "our DFT code", "energy_above_hull_meV_per_atom": 1, "magnetic_order": "none"}, "notes_on_the_results": {"notes": ["Within 1.5 eV of the Fermi level the density of states, per eV and atom and averaged over about 0.1 eV, is highest (0.37) at the lower end of that range. Within 1.5 eV of the Fermi level it is lowest (0.25) at the upper end of that range.", "The rest of the states lies in shells that aren't named, such as most elements' outer s, or in no orbital, as between the atoms. At the Fermi level it is so large that the named shells are a poor description. Most metals' empty p shells aren't projected on, so their neighbours' counts and shares take in part of that weight."]}, "run_times": {"this_property": ["Our DFT code, r²SCAN single point with density of states (6 atoms, 432 k-points, 2,904-point k-mesh for the density of states): 24 s on 4 vCPUs (AMD EPYC)."]}}